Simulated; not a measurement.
{"formula": "CaFeSnF6", "space_group": "P4_2nm", "property": "electric field gradients and quadrupole couplings", "method": {"name": "r²SCAN+U (U = 2.5 eV on Fe)", "program": "dft", "known_error": "In our tests on 74 crystals, none a known magnet or with a U, 83 quadrupole couplings lay typically 10% from the measured ones, but small ones can be far off, and in four salts with nearly degenerate d orbitals Fe's Mössbauer splittings were mostly 1.6 to 3 times too large."}, "notes": ["The gradients are for atoms at rest. Vzz is the tensor's principal value of largest size. A coupling is the size of eQVzz/h, for the isotope's tabulated quadrupole moment Q (Stone, IAEA, INDC(NDS)-0833, 2021). A site's number counts its element's sites in the structure's order.", "Spin–orbit coupling is left out, which can move the gradients at and beside Sn. In our tests it moved some heavy elements' by next to nothing, and Bi's in Bi₂Se₃ by over half.", "The gradients are those of the magnetic state, whose order, uneven filling of the orbitals or slight distortion can give a site a gradient or an asymmetry that the structure's symmetry forbids. Where it makes a site's atoms differ, the largest is given. An NQR line leaves out the hyperfine field of that order, which would split it.", "The remaining notes are on the crystal's structure and ground state.", "In our tests on five chlorides and bromides, the gap in r²SCAN with a U was up to 1.5 eV too narrow. We have tested no fluoride, whose gap may be several eV too narrow.", "r²SCAN+U can choose the wrong magnetic order, or give one to a crystal that really has none."], "caution": "The crystal's structure or ground state is in some doubt; see the notes after the results.", "values": {"sites": {"Ca": {"Vzz_1e21_V_per_m2": -0.82, "asymmetry": 0.32, "Vzz_axis": "along c", "isotope": "43Ca", "quadrupole_coupling_size_MHz": 0.805, "highest_NQR_line_MHz": 0.171}, "Fe": {"Vzz_1e21_V_per_m2": 13.3, "asymmetry": 0.29}, "Sn": {"Vzz_1e21_V_per_m2": -8.78, "asymmetry": 0.6}, "F1": {"Vzz_1e21_V_per_m2": 4.55, "asymmetry": 0.43}, "F2": {"Vzz_1e21_V_per_m2": -5.01, "asymmetry": 0.78}, "F3": {"Vzz_1e21_V_per_m2": 5.62, "asymmetry": 0.4}}}, "structure": {"cell": {"a": 5.165, "c": 10.591}, "sites": [["Ca", "2a", 0, 0, 0], ["Fe", "2a", 0, 0, 0.3359], ["Sn", "2a", 0, 0, 0.664], ["F", "4c", 0.179, 0.179, 0.1745], ["F", "4c", 0.1874, 0.1874, 0.5014], ["F", "4c", 0.2331, 0.2331, 0.8604]], "relaxed_in": "r²SCAN+U (U = 2.5 eV on Fe)", "starting_structure": "a calculated one from the Alexandria database"}, "ground_state": {"method": "r²SCAN+U", "program": "dft", "energy_above_hull_meV_per_atom": 102, "magnetic_order": "ferromagnetic", "kind_of_order_is_decided_in_this_method": false}, "notes_on_the_results": {"notes": ["The remaining notes are on the crystal's structure and ground state.", "The magnetic order is undecided, since the lowest states are too close to rank with confidence.", "The electrons with a U may settle in several states, and this is the lowest that a search found in this cell."]}, "run_times": {"this_property": ["r²SCAN+U single point with electric field gradients (18 atoms, 128 k-points, spin-polarised): 79 s on 4 vCPUs (AMD EPYC)."]}}